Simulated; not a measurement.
{"formula": "Sr2CoScO5", "space_group": "P2_1", "property": "electric field gradients and quadrupole couplings", "method": {"name": "r²SCAN+U (U = 2.3 eV on Co)", "program": "dft", "known_error": "In our tests on 74 crystals, none a known magnet or with a U, 83 quadrupole couplings lay typically 10% from the measured ones, but small ones can be far off, and in four salts with nearly degenerate d orbitals Fe's Mössbauer splittings were mostly 1.6 to 3 times too large."}, "notes": ["The gradients are for atoms at rest. Vzz is the tensor's principal value of largest size. A coupling is the size of eQVzz/h, for the isotope's tabulated quadrupole moment Q (Stone, IAEA, INDC(NDS)-0833, 2021). A site's number counts its element's sites in the structure's order.", "The gradients are those of the magnetic state, whose order, uneven filling of the orbitals or slight distortion can give a site a gradient or an asymmetry that the structure's symmetry forbids. Where it makes a site's atoms differ, the largest is given. An NQR line leaves out the hyperfine field of that order, which would split it.", "The remaining notes are on the crystal's structure and ground state.", "In our tests on oxides, the gap in r²SCAN with a U missed measured ones by 0.5 eV on average, and was about as often too wide as too narrow.", "r²SCAN+U can choose the wrong magnetic order, or give one to a crystal that really has none.", "With a U, an order of the d orbitals can distort a crystal far more than it really does."], "caution": "Some of these results are doubtful; see the notes after them.", "structure": {"cell": {"a": 3.307, "b": 10.455, "c": 7.16, "beta": 103.15}, "sites": [["Sr", "2a", 0.1028, 0, 0.2191], ["Sr", "2a", 0.1411, 0.3681, 0.2814], ["Co", "2a", 0.4456, 0.2327, 0.9212], ["Sc", "2a", 0.218, 0.6587, 0.4202], ["O", "2a", 0.0509, 0.6444, 0.0983], ["O", "2a", 0.2837, 0.0287, 0.5736], ["O", "2a", 0.3148, 0.2898, 0.6422], ["O", "2a", 0.3584, 0.6794, 0.7076], ["O", "2a", 0.4869, 0.8918, 0.991]], "relaxed_in": "r²SCAN+U (U = 2.3 eV on Co)", "starting_structure": "a calculated one from the Alexandria database"}, "values": {"sites": {"Sr1": {"Vzz_1e21_V_per_m2": -8.84, "asymmetry": 0.54, "isotope": "87Sr", "quadrupole_coupling_size_MHz": 65.2, "highest_NQR_line_MHz": 10.6}, "Sr2": {"Vzz_1e21_V_per_m2": 1.25, "asymmetry": 0.48, "isotope": "87Sr", "quadrupole_coupling_size_MHz": 9.21, "highest_NQR_line_MHz": 1.51}, "Co": {"Vzz_1e21_V_per_m2": 11.8, "asymmetry": 0.98, "isotope": "59Co", "quadrupole_coupling_size_MHz": 120, "highest_NQR_line_MHz": 23.1}, "Sc": {"Vzz_1e21_V_per_m2": 3.23, "asymmetry": 0.19, "Vzz_axis": "at 78° to its shortest bond (to O)", "isotope": "45Sc", "quadrupole_coupling_size_MHz": 17.2, "highest_NQR_line_MHz": 3.66}, "O1": {"Vzz_1e21_V_per_m2": -5.45, "asymmetry": 0.79, "isotope": "17O", "quadrupole_coupling_size_MHz": 3.37, "highest_NQR_line_MHz": 0.923}, "O2": {"Vzz_1e21_V_per_m2": 1.87, "asymmetry": 0.42, "isotope": "17O", "quadrupole_coupling_size_MHz": 1.16, "highest_NQR_line_MHz": 0.337}, "O3": {"Vzz_1e21_V_per_m2": 4.0, "asymmetry": 0.24, "isotope": "17O", "quadrupole_coupling_size_MHz": 2.48, "highest_NQR_line_MHz": 0.734}, "O4": {"Vzz_1e21_V_per_m2": -1.66, "asymmetry": 0.77, "isotope": "17O", "quadrupole_coupling_size_MHz": 1.03, "highest_NQR_line_MHz": 0.283}, "O5": {"Vzz_1e21_V_per_m2": 3.65, "asymmetry": 0.47, "isotope": "17O", "quadrupole_coupling_size_MHz": 2.26, "highest_NQR_line_MHz": 0.652}}}, "ground_state": {"method": "r²SCAN+U", "program": "dft", "energy_above_hull_meV_per_atom": 76, "magnetic_order": "antiferromagnetic"}, "notes_on_the_results": {"notes": ["Where the asymmetry is near 1, Vzz's sign and axis say little.", "The remaining notes are on the crystal's structure and ground state.", "The crystal's relaxation began in space group Cmc2_1 with 18 atoms in the primitive cell, and didn't keep that symmetry.", "The electrons with a U may settle in several states, and this is the lowest that a search found in this cell."]}, "run_times": {"this_property": ["r²SCAN+U single point with electric field gradients (36 atoms, 90 k-points, spin-polarised): 1.8 min on 16 vCPUs (AMD EPYC)."]}}